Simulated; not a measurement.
{"formula": "Zn3In2Te6", "space_group": "R3", "property": "electronic permittivity and Born charges", "method": {"name": "HSE06 perturbation theory, with the ions held, on the structure from r²SCAN+rVV10", "program": "dft", "known_error": "In our tests of HSE06 on 19 crystals without moments, the electronic permittivity was typically 2% from the measured one, and at worst 35% too low."}, "notes": ["The indices and the reflectance, at normal incidence, hold well below the gap and above the vibrations, and the polarisability is by Clausius and Mossotti's relation. A single permittivity is a mean over directions, and the single index and the reflectance follow from the mean electronic permittivity. The principal indices are listed lowest first, and the birefringence is their spread.", "Tensors have x along a and y in the plane of a and b, and a Born tensor is that of the atom at its site's listed position, with a row for each direction of the field. An element's sites are numbered in the structure's order.", "The structure's stability wasn't tested in HSE06.", "The values leave out spin–orbit coupling.", "The remaining notes are on the crystal's structure and ground state.", "The gap in r²SCAN+rVV10 is typically 20 to 30% too narrow, by our tests.", "With spin–orbit coupling a gap in r²SCAN+rVV10 is usually too narrow, so it needn't be nearer the real one than the gap without."], "caution": "Some of these results are doubtful; see the notes after them.", "structure": {"cell": {"a": 7.488, "c": 21.419}, "sites": [["Zn", "9b", 0.0026, 0.3141, 0], ["In", "3a", 0, 0, 0.1635], ["In", "3a", 0, 0, 0.4965], ["Te", "3a", 0, 0, 0.2959], ["Te", "3a", 0, 0, 0.6279], ["Te", "3a", 0, 0, 0.949], ["Te", "9b", 0.0006, 0.296, 0.7892]], "relaxed_in": "r²SCAN+rVV10", "starting_structure": "a calculated one, made by putting other elements into a structure from the Materials Project or the Crystallography Open Database and relaxing it with the learned potential PET-OMat"}, "values": {"electronic_permittivity": 7.93, "refractive_index": 2.82, "principal_refractive_indices": [2.813, 2.819, 2.819], "birefringence": 0.006, "reflectance_below_the_gap": 0.227, "electronic_polarisability_Å3_per_formula_unit": 57.8, "electronic_permittivity_tensor": [[7.95, 0, 0], [0, 7.95, 0], [0, 0, 7.91]], "born_charges_e": [{"site": "Zn", "mean": 2.0, "tensor": [[2.01, -0.03, 0.25], [-0.04, 1.99, 0.09], [0.05, -0.26, 1.99]]}, {"site": "In1", "mean": 2.7, "tensor": [[2.61, 0.44, 0], [-0.44, 2.61, 0], [0, 0, 2.88]]}, {"site": "In2", "mean": 2.72, "tensor": [[2.6, -0.43, 0], [0.43, 2.6, 0], [0, 0, 2.96]]}, {"site": "Te1", "mean": -2.04, "tensor": [[-1.97, 0.01, 0], [-0.01, -1.97, 0], [0, 0, -2.19]]}, {"site": "Te2", "mean": -2.13, "tensor": [[-2.06, 0.02, 0], [-0.02, -2.06, 0], [0, 0, -2.29]]}, {"site": "Te3", "mean": -1.75, "tensor": [[-2.01, -0.04, 0], [0.04, -2.01, 0], [0, 0, -1.22]]}, {"site": "Te4", "mean": -1.83, "tensor": [[-2.08, -0.6, 0.34], [-0.59, -1.37, -0.48], [0.19, -0.33, -2.04]]}]}, "ground_state": {"method": "r²SCAN+rVV10", "program": "dft", "energy_above_hull_meV_per_atom": 19, "magnetic_order": "none"}, "notes_on_the_results": {"notes": ["Those differ slightly, which adds to the error of any difference between the runs, and can by itself fail a check.", "The field's first k-mesh was too coarse, so HSE06's response is from a finer one.", "Where the gap without exact exchange is narrow or closed, as it is here, HSE06's electronic permittivity can be far off."]}, "run_times": {"this_property": ["HSE06 single point (11 atoms, 25 k-points): 21 s on 16 vCPUs (Intel Xeon).", "HSE06 DFPT permittivity and Born charges with their ground state (11 atoms, 25 k-points): 7.8 min on 32 vCPUs (Intel Xeon).", "r²SCAN DFPT permittivity and Born charges with their ground state (11 atoms, 25 k-points): 2.6 min on 16 vCPUs (Intel Xeon).", "r²SCAN DFPT permittivity and Born charges with their ground state (11 atoms, 81 k-points, 576-point k-mesh for the density and further k-points of its own for the field's response): 2.2 min on 16 vCPUs (Intel Xeon).", "HSE06 DFPT permittivity and Born charges with their ground state (11 atoms, 100 k-points, further k-points of its own for the field's response): 18 min on 32 vCPUs (Intel Xeon).", "Together these used 15 vCPU-hours."]}}